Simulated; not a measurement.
{"formula": "Zr2MnGa8", "space_group": "P4/mmm", "property": "Bader charges", "method": {"name": "r²SCAN, with Bader's analysis of the density", "program": "our DFT code", "known_error": "In our tests on over 100 crystals, our DFT code's and VASP's mean charges of an element differed by 0.01 e in the median, and by about 0.3 e at most, in perchlorates, where our DFT code's match a calculation with all the electrons."}, "notes": ["Sites are numbered by element in the order of the structure's list, and are given only where an element's atoms differ by 0.05 e or more.", "A Bader charge is not an oxidation state: in a salt it's usually smaller, and in an alloy it also counts how the atoms share the space.", "Our own script averages the atoms' charges, and gives any maximum of the density on a bond between two like atoms of a non-metal or metalloid to those atoms.", "Electrons between the atoms, as in an electride, count as an atom's unless the density has a maximum there.", "The remaining notes are on the crystal's structure and ground state.", "r²SCAN can give a metal moments that are too large, or that the real one lacks, and can choose the wrong order."], "structure": {"cell": {"a": 4.101, "c": 10.958}, "sites": [["Zr", "2g", 0, 0, 0.3162], ["Mn", "1a", 0, 0, 0], ["Ga", "2e", 0, 0.5, 0.5], ["Ga", "2h", 0.5, 0.5, 0.3101], ["Ga", "4i", 0, 0.5, 0.1246]], "relaxed_in": "r²SCAN", "starting_structure": "a calculated one, made by putting other elements into a structure from the Materials Project or the Crystallography Open Database and relaxing it with the learned potential PET-OMat"}, "values": {"mean_charges_e": {"Zr": 1.32, "Mn": 0.1, "Ga": -0.34}, "charges_of_unlike_sites_e": {"Ga1": -0.46, "Ga2": -0.47, "Ga3": -0.22}, "mean_basin_volumes_Å3": {"Zr": 14.9, "Mn": 12.5, "Ga": 17.8}}, "ground_state": {"method": "r²SCAN", "program": "our DFT code", "energy_above_hull_meV_per_atom": 35, "magnetic_order": "antiferromagnetic"}, "notes_on_the_results": {"notes": ["The remaining notes are on the crystal's structure and ground state.", "Against the structure on which the magnetic orders were first compared, the lowest one's relaxation shifts atoms by up to 0.04 Å."]}, "run_times": {"this_property": ["Our DFT code, r²SCAN single point with Bader charges (22 atoms, 243 k-points, spin-polarised): 48 s on 16 vCPUs (AMD EPYC)."]}}